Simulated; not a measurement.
{"material": "amorphous SiO₂/largely crystalline HfO₂ with an oxide layer of 75% Sm and 25% Zr", "family": "dipole layers between amorphous silica and largely crystalline hafnia", "design": {"dopant": "Zr", "codopant": "Sm", "share": 75}, "added_cations_1e14_per_cm2": {"Sm": 5.44, "Zr": 1.81}, "method": "Learned potentials made this structure. NEP89 quenched the two films, and PET-MAD relaxed them, and then, with every mass set to 25 u, melted the middle of the stack at 5000 K, held it at 3200 K for 4.5 ps, cooled it to 1400 K in 9 ps and then to 100 K, and relaxed it. r²SCAN in our DFT code at 500 eV (PAW, Γ point, dipole correction) then relaxed it for up to 12 steps, towards 0.12 eV/Å. Atoms tagged 0 stayed where the potentials put them, and those tagged 2 moved as one body. The undoped stacks' and crystalline oxides' values were calculated beforehand in our DFT code, with the same PAW files. A threshold shift is the vacuum step of a blank, which is the same stack with a layer of HfO₂, less this stack's. The learned potential is poor for open 4f shells, so it melted Y in place of Sm, and only the DFT relaxation tells the two apart. There Sm is trivalent, with its 4f electrons held in the core, so their levels are left out of the gap.", "check_against_measurements": "This method missed its check: for six elements, differences between mean shifts were 0.32 V off, where 0.25 was allowed and predicting no change gives 0.44. That supports a large change's direction, and not its size. The other quantities are unchecked. No measured shift was compared for Sm. No measured shift was compared for Zr.", "limits": "There is no silicon channel, gate metal or fixed charge, and the layer was put at the interface by hand. The potentials have no explicit long-range electrostatics. PET-MAD's energies favour large dipoles more than r²SCAN's do, so it probably exaggerates differences between layers. The slab's free faces can set its gap. The melt's height is fixed by an assumed volume for each oxide, which the added thickness mostly repeats.", "note": "This is one small glass. Its step scatters from glass to glass by 0.6 to 1.2 V, depending on the layer, so only the mean of many is a prediction. A state's shares are as our DFT code divides it among the atoms, and another division would give other shares.", "caution": "Some of these results are doubtful; see the notes after them.", "zero_of_the_shifts": "The blank only adds HfO₂ to HfO₂, which should shift nothing, yet its vacuum step lies 0.26 ± 0.05 V from that of the stack with no layer, for an unknown cause. So the zero of these shifts is unsure by about that much, and those from the blank were mostly more negative than the measured ones.", "threshold_shift_of_all_cells_V": {"mean": -0.406, "standard_error": 0.067, "cells": 128, "mean_from_the_stack_with_no_layer": -0.142}, "r2SCAN": {"vacuum_step_hafnia_less_silica_eV": -0.565, "slab_gap_eV": 4.219, "highest_filled_state_shares": {"O": 0.93, "Si": 0.0, "Hf": 0.05, "Sm": 0.02, "Zr": 0.0}, "lowest_empty_state_shares": {"O": 0.59, "Si": 0.06, "Hf": 0.15, "Sm": 0.15, "Zr": 0.05}, "threshold_shift_V": -0.711, "largest_force_left_eV_per_angstrom": 0.071, "dopants": {"Sm": {"effective_coordination_number": 5.21, "oxygen_bond_angstrom": 2.295, "share_of_its_oxygens_on_Si": 0.33, "share_of_its_oxygens_on_Hf": 0.63}, "Zr": {"effective_coordination_number": 5.64, "oxygen_bond_angstrom": 2.108, "share_of_its_oxygens_on_Si": 0.4, "share_of_its_oxygens_on_Hf": 0.4}}, "Si_O_Si_bridges": 43, "oxygens_on_one_Si": 10, "O_O_bonds": 0}, "structure_from_the_learned_potentials": {"cell_angstrom": [10.5, 10.5, 30.0], "elements": "O O O O O O Si O Si Si Si O O O O O Si Si Si O O O O O O Si Si Si O O O Si O O O O Si O O O O Si O O O O Si Si O O Si Si O O Si O O O O O Si Si Si Si O O O Si O O O Si O O Hf O O Hf Hf Hf O O O Hf O O O O Hf O O O Hf O O Hf O O O O Hf O Hf O O Hf O O O O O O Hf Hf Hf O Hf Hf O O O Hf Hf O Hf O O O Hf O Hf O O O O O O O O Hf Hf O O Hf Sm O Sm O Sm O O O O O O O O Sm O O O Sm Zr Sm Zr", "tags": "010001100100101110101101100111011110100001101111011100001100000110101010222211121121122122122121222111221222211122111111122211121211212121222211111111111111111111111", "positions_angstrom": [[2.609, 7.785, 8.535], [5.597, 6.057, 11.703], [5.663, 5.964, 8.752], [4.306, 8.141, 6.587], [8.296, 1.01, 6.424], [7.898, 9.631, 13.269], [7.059, 1.03, 9.909], [8.242, 5.737, 7.747], [5.286, 4.387, 8.686], [8.515, 3.545, 11.19], [10.488, 8.053, 6.701], [6.395, 3.799, 7.676], [3.85, 9.24, 11.195], [2.153, 3.563, 5.967], [5.107, 3.931, 10.263], [7.692, 7.256, 12.628], [0.374, 2.205, 11.838], [8.825, 5.439, 6.261], [1.253, 8.146, 9.414], [3.838, 4.085, 8.024], [0.658, 9.056, 14.39], [4.574, 3.876, 12.981], [0.274, 1.742, 6.257], [5.675, 0.626, 10.692], [5.432, 8.572, 13.315], [6.728, 1.001, 6.754], [0.624, 3.317, 6.501], [3.909, 9.003, 12.852], [7.743, 6.634, 10.073], [8.245, 10.405, 10.102], [6.477, 1.127, 8.382], [5.13, 9.624, 10.294], [1.212, 5.392, 9.743], [6.363, 8.738, 10.932], [0.943, 0.766, 16.021], [6.797, 8.0, 7.771], [0.446, 4.018, 9.581], [1.538, 8.068, 6.183], [9.853, 0.628, 8.451], [2.889, 5.972, 6.512], [6.051, 10.086, 6.33], [1.642, 5.951, 11.212], [0.702, 9.6, 9.893], [4.785, 4.361, 5.607], [0.629, 5.449, 12.321], [1.102, 2.881, 10.546], [0.757, 9.689, 15.899], [9.892, 0.046, 9.944], [9.567, 6.902, 5.963], [9.37, 4.084, 9.946], [6.839, 8.722, 12.522], [7.186, 6.173, 11.519], [9.976, 4.324, 5.931], [4.895, 9.647, 8.651], [7.15, 6.618, 8.564], [6.222, 2.207, 5.77], [2.942, 7.813, 13.321], [1.475, 7.526, 10.886], [7.487, 4.775, 5.498], [0.604, 3.731, 8.055], [3.409, 4.463, 6.49], [5.507, 8.925, 7.333], [6.265, 3.812, 6.056], [4.6, 4.778, 11.617], [3.152, 5.422, 11.404], [0.049, 7.833, 8.353], [7.561, 2.398, 10.601], [2.859, 7.511, 6.951], [7.746, 4.723, 11.941], [9.984, 9.557, 6.352], [9.546, 3.042, 12.364], [9.77, 0.587, 6.844], [8.853, 3.654, 22.488], [1.86, 8.906, 22.495], [7.103, 10.319, 22.974], [3.603, 1.26, 24.502], [8.326, 4.188, 18.344], [2.058, 7.34, 20.5], [1.901, 1.325, 20.215], [5.355, 2.406, 24.076], [3.202, 2.593, 15.239], [9.234, 1.964, 19.644], [3.609, 8.951, 24.453], [6.243, 0.214, 17.197], [2.363, 5.232, 14.49], [1.856, 6.184, 22.686], [7.106, 6.51, 24.498], [0.23, 0.199, 20.839], [7.105, 5.069, 22.972], [1.856, 3.656, 22.491], [5.878, 5.182, 15.956], [5.358, 3.652, 22.489], [3.604, 10.318, 22.977], [7.526, 7.767, 15.976], [8.855, 8.903, 22.492], [9.078, 6.754, 20.502], [0.107, 6.51, 24.5], [5.354, 0.932, 22.688], [7.106, 1.261, 24.498], [0.057, 6.466, 14.966], [1.925, 2.302, 16.871], [6.41, 2.86, 19.762], [8.854, 2.407, 24.073], [3.606, 3.701, 24.447], [5.018, 5.202, 18.775], [1.857, 7.655, 24.078], [1.856, 0.933, 22.687], [0.105, 1.261, 24.5], [3.607, 6.508, 24.498], [2.309, 0.82, 18.355], [9.511, 6.692, 18.454], [7.965, 10.287, 18.105], [0.105, 10.32, 22.976], [3.606, 5.069, 22.972], [8.483, 8.229, 17.769], [0.221, 7.237, 21.264], [5.232, 1.403, 20.502], [8.309, 3.539, 20.236], [5.088, 9.138, 16.684], [9.91, 4.824, 20.459], [4.082, 7.922, 19.85], [5.356, 7.656, 24.074], [1.855, 2.406, 24.076], [0.104, 8.952, 24.451], [5.404, 6.498, 20.18], [3.675, 5.554, 20.905], [5.104, 0.471, 18.737], [8.855, 0.93, 22.685], [3.159, 4.349, 19.269], [5.354, 8.904, 22.489], [5.687, 7.168, 16.603], [7.02, 0.322, 20.907], [5.356, 6.181, 22.683], [8.55, 8.578, 19.812], [7.103, 8.952, 24.448], [0.558, 3.645, 16.339], [7.105, 3.703, 24.45], [3.584, 2.66, 20.343], [0.102, 3.703, 24.447], [0.105, 5.071, 22.973], [8.856, 7.656, 24.077], [8.856, 6.182, 22.686], [1.795, 5.825, 19.111], [8.813, 0.089, 20.082], [9.152, 8.153, 14.401], [3.493, 3.83, 17.298], [0.401, 4.411, 14.166], [9.827, 9.109, 16.503], [6.364, 3.751, 17.633], [1.456, 3.089, 18.923], [6.534, 7.314, 18.416], [10.259, 0.837, 11.309], [1.341, 2.336, 13.09], [3.499, 0.181, 20.838], [3.738, 6.635, 16.076], [2.02, 8.8, 16.466], [1.589, 8.717, 19.316], [10.499, 4.737, 18.214], [7.233, 5.575, 20.832], [6.204, 1.97, 16.454], [3.613, 10.41, 13.528], [3.449, 1.939, 13.262], [1.995, 7.277, 14.95], [3.328, 9.371, 18.305], [3.978, 4.57, 15.398]]}, "structure_after_r2SCAN": {"cell_angstrom": [10.5, 10.5, 30.0], "elements": "O O O O O O Si O Si Si Si O O O O O Si Si Si O O O O O O Si Si Si O O O Si O O O O Si O O O O Si O O O O Si Si O O Si Si O O Si O O O O O Si Si Si Si O O O Si O O O Si O O Hf O O Hf Hf Hf O O O Hf O O O O Hf O O O Hf O O Hf O O O O Hf O Hf O O Hf O O O O O O Hf Hf Hf O Hf Hf O O O Hf Hf O Hf O O O Hf O Hf O O O O O O O O Hf Hf O O Hf Sm O Sm O Sm O O O O O O O O Sm O O O Sm Zr Sm Zr", "tags": "010001100100101110101101100111011110100001101111011100001100000110101010222211121121122122122121222111221222211122111111122211121211212121222211111111111111111111111", "positions_angstrom": [[2.609, 7.785, 8.535], [5.533, 6.132, 11.599], [5.663, 5.964, 8.752], [4.306, 8.141, 6.587], [8.296, 1.01, 6.424], [7.994, 9.649, 13.124], [7.042, 1.014, 9.913], [8.242, 5.737, 7.747], [5.286, 4.387, 8.686], [8.46, 3.545, 11.167], [10.488, 8.053, 6.701], [6.395, 3.799, 7.676], [3.852, 9.224, 11.173], [2.153, 3.563, 5.967], [5.098, 3.933, 10.256], [7.643, 7.24, 12.607], [0.349, 2.219, 11.814], [8.825, 5.439, 6.261], [1.258, 8.163, 9.406], [3.838, 4.085, 8.024], [0.852, 8.964, 14.267], [4.651, 3.986, 12.961], [0.274, 1.742, 6.257], [5.655, 0.612, 10.692], [5.483, 8.682, 13.268], [6.728, 1.001, 6.754], [0.624, 3.317, 6.501], [3.92, 8.946, 12.827], [7.757, 6.636, 10.06], [8.232, 10.394, 10.085], [6.477, 1.127, 8.382], [5.13, 9.602, 10.284], [1.063, 5.452, 9.792], [6.383, 8.728, 10.876], [1.325, 0.758, 15.835], [6.797, 8.0, 7.771], [0.381, 4.044, 9.571], [1.538, 8.068, 6.183], [9.853, 0.628, 8.451], [2.889, 5.972, 6.512], [6.051, 10.086, 6.33], [1.603, 6.008, 11.234], [0.689, 9.608, 9.89], [4.785, 4.361, 5.607], [0.579, 5.669, 12.391], [1.062, 2.925, 10.533], [0.97, 9.708, 15.735], [9.872, 0.043, 9.938], [9.567, 6.902, 5.963], [9.296, 4.051, 9.895], [6.878, 8.75, 12.466], [7.136, 6.189, 11.486], [9.976, 4.324, 5.931], [4.895, 9.647, 8.651], [7.15, 6.618, 8.564], [6.222, 2.207, 5.77], [3.079, 7.648, 13.232], [1.546, 7.575, 10.87], [7.487, 4.775, 5.498], [0.604, 3.731, 8.055], [3.409, 4.463, 6.49], [5.507, 8.925, 7.333], [6.265, 3.812, 6.056], [4.575, 4.827, 11.571], [3.072, 5.332, 11.352], [0.049, 7.833, 8.353], [7.514, 2.377, 10.623], [2.859, 7.511, 6.951], [7.658, 4.718, 11.89], [9.984, 9.557, 6.352], [9.526, 3.078, 12.322], [9.77, 0.587, 6.844], [9.065, 3.954, 22.286], [2.072, 9.205, 22.293], [7.315, 10.618, 22.772], [3.815, 1.559, 24.301], [8.42, 4.469, 18.076], [2.238, 7.536, 20.325], [2.106, 1.705, 20.113], [5.567, 2.706, 23.874], [3.392, 2.625, 15.084], [9.356, 2.286, 19.368], [3.821, 9.25, 24.252], [6.403, 0.273, 16.918], [2.41, 5.18, 14.444], [2.068, 6.483, 22.484], [7.318, 6.809, 24.296], [0.423, 0.574, 20.654], [7.317, 5.368, 22.77], [2.068, 3.955, 22.289], [6.061, 5.267, 15.719], [5.57, 3.952, 22.288], [3.816, 10.618, 22.775], [7.632, 7.823, 15.959], [9.067, 9.203, 22.29], [9.266, 7.064, 20.326], [0.318, 6.809, 24.298], [5.566, 1.231, 22.486], [7.317, 1.56, 24.296], [0.177, 6.398, 15.241], [2.162, 2.376, 16.75], [6.537, 3.206, 19.61], [9.066, 2.706, 23.872], [3.818, 4.001, 24.246], [5.181, 5.72, 18.36], [2.069, 7.954, 23.876], [2.068, 1.233, 22.485], [0.316, 1.561, 24.299], [3.819, 6.807, 24.297], [2.41, 1.042, 18.287], [9.673, 6.985, 18.302], [8.103, 10.546, 17.898], [0.317, 10.62, 22.774], [3.818, 5.368, 22.77], [8.632, 8.492, 17.642], [0.419, 7.423, 21.133], [5.435, 1.658, 20.284], [8.459, 3.881, 19.974], [5.24, 9.132, 16.603], [10.069, 5.113, 20.194], [4.236, 8.196, 19.832], [5.568, 7.955, 23.872], [2.067, 2.706, 23.874], [0.316, 9.251, 24.25], [5.62, 6.808, 20.004], [3.94, 5.728, 20.672], [5.324, 0.869, 18.419], [9.067, 1.23, 22.484], [3.408, 4.605, 19.014], [5.566, 9.203, 22.287], [5.801, 7.123, 16.676], [7.215, 0.6, 20.689], [5.568, 6.48, 22.482], [8.906, 8.925, 19.642], [7.315, 9.252, 24.246], [0.684, 3.542, 16.238], [7.317, 4.002, 24.248], [3.824, 2.954, 20.158], [0.314, 4.002, 24.245], [0.317, 5.37, 22.771], [9.068, 7.955, 23.875], [9.068, 6.482, 22.484], [2.063, 6.078, 18.863], [9.02, 0.423, 19.874], [9.26, 8.108, 14.324], [3.842, 3.842, 17.127], [0.351, 4.369, 14.172], [9.972, 9.299, 16.308], [6.468, 3.707, 17.346], [1.709, 3.378, 18.768], [6.767, 7.686, 18.46], [10.235, 0.856, 11.283], [1.337, 2.32, 13.045], [3.717, 0.477, 20.631], [3.902, 6.633, 15.916], [2.146, 8.762, 16.382], [1.694, 8.892, 19.177], [10.681, 5.039, 17.906], [7.43, 5.861, 20.643], [6.438, 1.938, 16.0], [3.496, 10.303, 13.536], [3.519, 1.87, 13.096], [2.124, 7.22, 14.926], [3.486, 9.593, 18.183], [4.166, 4.619, 15.133]]}, "notes_on_the_results": {"known_limit": "Where our DFT code holds a lanthanide's 4f shell in the core, it uses pslibrary's PAW files with an added f projector. That projector was set by agreement with VASP, so a repeat in VASP isn't wholly independent. "}, "run_times": ["melt and quench of 2 cells with the learned potential PET-MAD, 64 runs (165 atoms): 2,221 to 6,675 s each on 4 vCPUs (AMD EPYC, Intel Xeon).", "r²SCAN relaxation in our DFT code, 128 runs (165 atoms): 161 to 1,222 s each on 16 vCPUs (AMD EPYC, Intel Xeon).", "HSE06 single point in our DFT code, 4 runs (165 atoms): 526 to 1,057 s each on 16 vCPUs (AMD EPYC, Intel Xeon)."]}